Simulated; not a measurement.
{"formula": "Na3VO4·3H2O", "space_group": "R3", "property": "orbital make-up of the electronic states", "method": {"name": "r²SCAN, with Löwdin's projections of the states", "program": "our DFT code", "known_error": "In our tests on 61 crystals, our DFT code and VASP agreed within 0.05 eV on a centre and 1 point on a share nine times in ten, but another choice of orbitals often changes a share by 10 to 60% of itself, and typically moves a centre by 0.1 eV, or by 0.3 for an early metal's d and 0.7 for a metal's p."}, "notes": ["Our DFT code projects the states on free atoms' orbitals, made orthogonal by Löwdin's method, and our own script averages over energy, so counts and shares are approximate.", "A shell's centre is the mean energy of the middle 80% of its filled states, over all its element's atoms, and its marks are the means around their 10% and 90% points. Its count includes its share of the bonds, so a formally empty shell has one too.", "What a shell has below the lowest energy that is counted, as in the 2s bands of N, O and F, is left out, so its count can be short.", "Energies are from the valence-band top, and states are counted down to −12 eV. A shell may have gaps between its marks, so its centre is a mean and needn't be a level. Weight in a distant band can pull a mark far out, and the centre too.", "The shares of the highest filled and the lowest empty state are means over any states that are degenerate with them. Those within 0.3 eV can differ, since a flatter band nearby can outweigh that state.", "The rest of the states lies in shells that aren't named, such as most elements' outer s, or in no orbital, as between the atoms. Most metals' empty p shells aren't projected on, so their neighbours' counts and shares take in part of that weight.", "The remaining notes are on the crystal's structure and ground state.", "In a chromate or an alkali metal's vanadate, the gap in r²SCAN can be too wide, as four were by 15 to 23% in our tests."], "values": {"filled_shells": {"V 3d": {"electrons_per_atom": 3.0, "centre_eV": -2.34, "lower_mark_eV": -3.0, "upper_mark_eV": -1.8}, "O 2p": {"electrons_per_atom": 5.0, "centre_eV": -2.21, "lower_mark_eV": -6.1, "upper_mark_eV": -0.2}, "H 1s": {"electrons_per_atom": 0.4, "centre_eV": -6.6, "lower_mark_eV": -7.4, "upper_mark_eV": -4.0}}, "shares_within_0.3_eV_of_the_valence_band_top_percent": {"O 2p": 98, "the rest": 1}, "shares_within_0.3_eV_of_the_conduction_band_bottom_percent": {"V 3d": 69, "O 2p": 26, "H 1s": 2, "the rest": 4}, "shares_of_the_highest_filled_state_percent": {"O 2p": 98, "the rest": 1}, "shares_of_the_lowest_empty_state_percent": {"V 3d": 70, "O 2p": 22, "H 1s": 3, "the rest": 6}}, "structure": {"cell": {"a": 8.438, "c": 7.711}, "sites": [["Na", "9b", 0.0188, 0.2317, 0], ["V", "3a", 0, 0, 0.5888], ["O", "3a", 0, 0, 0.8089], ["O", "9b", 0.0831, 0.2171, 0.5048], ["O", "9b", 0.1243, 0.6891, 0.8624], ["H", "9b", 0.0145, 0.6748, 0.1863], ["H", "9b", 0.0371, 0.8336, 0.3049]], "relaxed_in": "r²SCAN", "starting_structure": "a calculated one from the Materials Project"}, "ground_state": {"method": "r²SCAN", "program": "our DFT code", "energy_above_hull_meV_per_atom": 0, "magnetic_order": "none"}, "run_times": {"this_property": ["Our DFT code, r²SCAN single point with density of states (17 atoms, 5×5×5 k-mesh, 11×11×11 k-mesh for the density of states): 19 s on 16 vCPUs (AMD EPYC)."]}}